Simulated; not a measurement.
{"step": "CH2C(CH)CH2* → CH2C(CH)CH* + H*", "face": "CsCl-type RuSi(110)", "about": "Part of a network of reactions for the thermal atomic layer deposition of RuSi on itself. The slab was cut from the crystal at rev-vdW-DF2's lattice (a = 2.931 Å), and is 6.3 Å thick, with its lowest 50% of atoms held and Ru and Si outermost. In rev-vdW-DF2 it had the lowest surface energy of 8 endings of 5 low-index faces that aren't polar, each in its smallest cell, at chemical potentials midway between those of the film's equilibria with its two neighbouring solids. In rev-vdW-DF2's tests of this slab with Cl, CO and an adatom, a finer k-mesh than the energies' moved an energy of adsorption by up to 0.03 eV (1.5%), a wider cell (where the site was the same) by 0.02 eV (1.1%), and more held layers by 0.04 eV (2.2%), where the percentages are of those energies' mean size. The film is taken to be this form of the crystal, though it may grow in another, or be amorphous.", "method": "Plane-wave PAW DFT in our DFT code. rev-vdW-DF2 made the structures and vibrations, from starts that learned potentials proposed, and r²SCAN+rVV10, optB88-vdW and RPBE are single points on those structures. optB88-vdW is close kin to rev-vdW-DF2, so their agreement shows little, and RPBE has no dispersion, so it binds large fragments too weakly. A star marks what is adsorbed. Each fragment is alone in its cell on a clean face, where a film that grows is crowded and rough. Energies are electronic, with no zero-point energy unless they say so. The slab is Ru32Si32, with its lowest 32 atoms held, in a cell of 0.97 nm² by 22.5 Å, with a dipole correction. Its k-mesh is 2×2 shifted for structures and 3×3 for energies, which are extrapolated from a Gaussian smearing of 0.2 eV. Each energy had a search for lower electronic states. rev-vdW-DF2's also tested for a magnet, and the other methods have spin only where it found one. Wavenumbers are with the slab held still, so by the reduced mass the stretch of a bond to one of its atoms is too low, by up to about half where that atom is much the lighter. Reactants and products are each at their lowest found, and apart, from runs that aren't among those timed here. Atoms count as bonded within 1.22 times the sum of their covalent radii plus 0.1 Å, and hollows of different stacking aren't told apart.", "search": "The learned potential PET-MAD began 18 scans and 40 guesses with the bonds half made, and refined the lowest, which it also tried at 24 other places. Another learned potential climbed from 32 copies of the lowest tops. DFT tried 3 of the lowest paths, and a lower one may exist. Moves between sites and conformers are taken to be faster than the step. One calculator jumped between all these structures, which is the likely cause of any warning on its trajectory's energy.", "known_errors": ["Against 15 barriers of small molecules on Ru, Rh, Ir and NiAl, derived from measurements (three are those of functionals that match molecular beams, one of them RPBE), the mean absolute error was 0.41 eV (46% of the mean size) in rev-vdW-DF2, 0.50 (55%) in r²SCAN+rVV10, 0.35 (39%) in optB88-vdW and 0.16 (18%) in RPBE. On average rev-vdW-DF2 put the 7 from the gas 0.56 eV (77%) too low, the 5 splittings on the surface 0.29 eV (31%) too low and the 3 recombinations 0.28 eV (22%) too high. In rev-vdW-DF2, 29 differences between them of over 0.2 eV (0.87 on average) were 58% off, and 86% had the right sign. So rev-vdW-DF2 missed our pass mark (0.2 eV and 25%, with differences under 50% off and 85% right in sign). RPBE met it. Trends between faces are barely tested. No measured case had a halogen, a precursor or a large ligand, or was on Mo or a silicide.", "A random 162 steps were searched again on PET-MAD alone, about three times as hard and from another seed. In rev-vdW-DF2 its top was over 0.1 eV lower (about 14% of a typical barrier) in 24, and that much higher in 11. Only 10 of the lower ones were converged saddles that lead to the products, and those were at most 0.5 eV lower.", "As a test of the program alone, VASP made r²SCAN+rVV10 single points on the same structures for 1099 steps of smaller fragments without spin. Its barriers differed from our DFT code's by a mean 0.004 eV (0.6% of their mean size), and by at most 0.03."], "outcome": "The top is a saddle that was converged on DFT's forces, with a negative curvature along its mode. DFT relaxations from its two sides gave the structures before and after it. Those could stop at 0.05 eV/Å, so either may be a shelf and no true minimum.", "top_above_the_reactants_eV": {"rev-vdW-DF2": 0.85, "r²SCAN+rVV10": 0.76, "optB88-vdW": 0.91, "RPBE": 1.08, "range": "0.32 eV, 36% of their mean size (0.15 eV without RPBE)"}, "reaction_energy_eV": {"rev-vdW-DF2": 0.57, "r²SCAN+rVV10": 0.41, "optB88-vdW": 0.64, "RPBE": 0.83, "range": "0.42 eV, 69% of their mean size (0.23 eV without RPBE)", "signs": "agree"}, "rates": {"about": "By transition-state theory, at kT/h over the highest in free energy of the top and the two sides, with no tunnelling, diffusion or count of equivalent paths. Where two fragments meet, a constant is per site, and is to be multiplied by both coverages. The adsorbate's atoms vibrate harmonically on a rigid slab, with imaginary modes and those under 50 cm⁻¹ raised to that, which understates the entropy of what is loosely bound.", "°C": [200, 300, 400], "forward": {"rev-vdW-DF2_zero_point_change_to_the_top_eV": -0.14, "rev-vdW-DF2_prefactor_over_the_top_at_300_°C_per_s": "4.4e+12", "log10_rate_constant_per_s": {"rev-vdW-DF2": [5.1, 6.4, 7.4], "r²SCAN+rVV10": [6.0, 7.2, 8.0], "optB88-vdW": [4.4, 5.9, 6.9], "RPBE": [2.6, 4.4, 5.6], "range": [3.4, 2.8, 2.4], "range_without_RPBE": [1.6, 1.3, 1.1]}}, "backward": {"rev-vdW-DF2_zero_point_change_to_the_top_eV": 0.03, "rev-vdW-DF2_prefactor_over_the_top_at_300_°C_per_s": "2.6e+12", "log10_rate_constant_per_s": {"rev-vdW-DF2": [9.2, 9.8, 10.2], "r²SCAN+rVV10": [8.5, 9.1, 9.6], "optB88-vdW": [9.2, 9.8, 10.2], "RPBE": [9.5, 10.0, 10.4], "range": [1.0, 0.9, 0.8], "range_without_RPBE": [0.7, 0.7, 0.6]}}}, "in_rev-vdW-DF2": {"apart": {"CH2C(CH)CH2*": "C to 1 Ru and 1 Si; C to 1 Ru (×3)", "CH2C(CH)CH*": "C to 1 Ru and 1 Si (×2); C to 1 Ru (×2)", "H*": "H to 1 Ru"}, "along_the_path": {"before": {"eV_against_the_top_on_the_structures_mesh": -0.83, "parting_C7–H9_Å": 1.1, "bonded": "C to 2 Ru and 1 Si; C to 1 Ru (×2); C to 1 Si"}, "top": {"eV_against_the_top_on_the_structures_mesh": 0.0, "parting_C7–H9_Å": 1.67, "bonded": "C to 1 Ru and 1 Si (×2); C to 1 Ru (×2); H to 1 Ru"}, "after": {"eV_against_the_top_on_the_structures_mesh": -0.27, "parting_C7–H9_Å": 2.53, "bonded": "C to 1 Ru and 1 Si (×2); C to 1 Ru (×2); H to 1 Ru"}}, "at_the_top": {"bonds_to_the_slab_Å": {"C1–Si(s)": [1.85], "C1–Ru(s)": [2.22], "C3–Ru(s)": [2.1], "C4–Ru(s)": [2.3], "C7–Si(s)": [1.86], "C7–Ru(s)": [2.38], "H9–Ru(s)": [1.65]}, "own_bonds_Å": {"C1–H2": 1.11, "C1–C3": 1.46, "C3–C4": 1.43, "C4–H5": 1.09, "C4–H6": 1.09, "C3–C7": 1.49, "C7–H8": 1.1}, "bader_charge_e": -1.71, "bader_charges_e": {"C1": -0.85, "H2": 0.03, "C3": -0.06, "C4": -0.12, "H5": 0.04, "H6": 0.04, "C7": -0.78, "H8": 0.05, "H9": -0.06}, "work_function_eV": {"clean": 5.14, "with_it": 4.51}, "d_band_centre_of_the_bonded_atoms_when_clean_eV": -1.33, "largest_move_of_a_slab_atom_Å": 0.42, "wavenumbers_cm-1": "826i 202 258 290 358 398 459 583 646 655 672 777 797 865 934 961 985 1129 1152 1248 1303 1439 1858 2903 2969 3027 3116", "structure_Å": "C1 0.00 0.00 1.43; H2 -0.14 -0.93 2.02; C3 1.15 0.79 1.86; C4 2.24 -0.04 2.27; H5 3.19 0.40 2.56; H6 2.03 -1.03 2.69; C7 1.37 2.23 1.52; H8 1.35 2.94 2.36; H9 3.03 2.39 1.61; Si(s) -1.23 0.40 0.10; Ru(s) 1.72 -0.07 0.03; Si(s) 0.41 2.77 0.01; Ru(s) 3.14 2.51 -0.03"}}, "run_times": ["a search for a fragment's poses with the learned potential PET-MAD (73 atoms): 241 s on 16 vCPUs (AMD EPYC).", "a search for a step's saddles with the learned potential PET-MAD (73 atoms): 290 s on 16 vCPUs (AMD EPYC).", "rev-vdW-DF2 search for a saddle and its ends in our DFT code, with the learned potential PET-MAD choosing the steps, 2 runs (73 atoms): 226 to 566 s each on 16 vCPUs (AMD EPYC).", "rev-vdW-DF2 relaxation of a slab in our DFT code (64 atoms): 22 s on 16 vCPUs (AMD EPYC).", "rev-vdW-DF2 single point on a slab in our DFT code, with a search for lower electronic states, 3 runs (64 to 73 atoms): 13 to 140 s each on 16 vCPUs (AMD EPYC).", "r²SCAN+rVV10 single point on a slab in our DFT code, with a search for lower electronic states, 2 runs (64 to 73 atoms): 57 to 71 s each on 16 vCPUs (AMD EPYC).", "optB88-vdW single point on a slab in our DFT code, with a search for lower electronic states, 2 runs (64 to 73 atoms): 25 to 32 s each on 16 vCPUs (AMD EPYC).", "RPBE single point on a slab in our DFT code, with a search for lower electronic states, 2 runs (64 to 73 atoms): 15 to 38 s each on 16 vCPUs (AMD EPYC).", "searches for saddles and their ends with a learned potential, and not DFT (73 atoms): 17 s on one shared H100.", "rev-vdW-DF2 force constants of an adsorbate by finite differences in our DFT code, 2 runs (73 atoms): 230 to 284 s each on 16 vCPUs (AMD EPYC)."]}